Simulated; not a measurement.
{"formula": "TlSbS2", "space_group": "P-1", "property": "the electronic and static permittivities, Born charges and optical vibrations at Γ", "method": {"name": "the dielectric response, starting from the crystal as relaxed in PBE0", "program": "our DFT code", "run_in": "PBE0", "by_quantity": ["birefringence: PBE0, of the electrons alone, at long wavelengths; in size", "refractive index: PBE0, of the electrons alone, at long wavelengths"], "in_general": "Perturbation theory gives the electronic permittivity and, except in most magnets, the Born charges. Where it can't take the ground state's functional, another stands in. Harmonic vibrations give the ions' part. Against measurements, r²SCAN's electronic permittivity was typically 5% off (HSE06's 2%), at worst 31% high or 66% low, and the top frequency 3%. Across 120 crystals, r²SCAN's static permittivity was typically 4% off below 20, and 21% above. Our DFT code gives the electrons' response and force constants. A repeat uses VASP. Our own scripts take slopes where runs give only forces or Berry phases, impose symmetry and sum rules, find the modes, and apply Gonze and Lee's formulas.", "caveats": ["Our DFT code calculated the response to a field and the vibrations at Γ by perturbation theory in PBE0, for the relaxed crystal. The force constants come from a coarser k-mesh than usual, and are corrected by the change that r²SCAN shows between the two. The field's k-mesh was a little too coarse. So the response is corrected by two thirds of the change that r²SCAN shows from that mesh to a converged one, since HSE06's electronic permittivity changed by about that share in our tests."]}, "caution": "Some of these results are doubtful; see the notes after them.", "values": {"electronic_permittivity": 7.3, "static_permittivity": null, "refractive_index": 2.702, "birefringence": 0.593, "lowest_optical_vibration_at_Γ_in_cm⁻¹": 19, "highest_vibration_at_Γ_without_the_longitudinal_shift_in_cm⁻¹": 351, "highest_vibration_at_Γ_with_the_longitudinal_shift_in_cm⁻¹": 363}, "structure": {"cell": {"a": 6.296, "b": 6.608, "c": 11.883, "alpha": 101.38, "beta": 97.47, "gamma": 105.1}, "sites": [["Tl", "2i", 0.0675, 0.3043, 0.1677], ["Tl", "2i", 0.3987, 0.722, 0.5837], ["Sb", "2i", 0.104, 0.2017, 0.6611], ["Sb", "2i", 0.4668, 0.7964, 0.0929], ["S", "2i", 0.0841, 0.1787, 0.4047], ["S", "2i", 0.1417, 0.2041, 0.8809], ["S", "2i", 0.4851, 0.8193, 0.8648], ["S", "2i", 0.5041, 0.7937, 0.3241]], "relaxed_in": "PBE0", "starting_structure": "a measured one from the Crystallography Open Database"}, "notes_on_the_results": {"notes": ["Our DFT code calculated the response to a field and the vibrations at Γ by perturbation theory in PBE0, for the relaxed crystal. The force constants come from a coarser k-mesh than usual, and are corrected by the change that r²SCAN shows between the two. The field's k-mesh was a little too coarse. So the response is corrected by two thirds of the change that r²SCAN shows from that mesh to a converged one, since HSE06's electronic permittivity changed by about that share in our tests. Uncorrected, its mean is 7.18.", "Electronic permittivity ε∞, with the ions held: principal values of 6.04, 6.57 and 9.30, with a mean of 7.30. Well below the gap and above the vibrations, the mean gives a refractive index of 2.702, and the birefringence is 0.593. Light that passes straight through the layers has indices of 2.559 and 3.050, which differ by 0.491.", "Born charges in e, as means over directions, with their range over an element's sites: Tl +2.10 to +2.13, Sb +3.01 to +3.31, S −2.80 to −2.44.", "The static permittivity is too unsure to count as a result. A polar vibration, at 19 cm⁻¹, is too near zero to tell whether the crystal would distort, since for such a vibration a real frequency under 20 cm⁻¹ can't be told from an imaginary one. As calculated, the static permittivity would be principal values of 11.8, 19.0 and 226, with a mean of 85.5. The polar vibrations' mean frequency, weighted by what each adds and taken over inverse squares, is only roughly 23 cm⁻¹.", "Optical vibrations at Γ, without the longitudinal shift, run from 19 to 351 cm⁻¹, and number 45. The lowest one's kinetic energy is 49% Tl, 36% Sb and 15% S, and the highest one's 81% S and 19% Sb. With the field that a long polar wave brings, the highest frequency in any direction is 363 cm⁻¹."], "on_the_method": {"caveats": ["The static permittivity is too unsure to count as a result. A polar vibration, at 19 cm⁻¹, is too near zero to tell whether the crystal would distort, since for such a vibration a real frequency under 20 cm⁻¹ can't be told from an imaginary one."]}}, "run_times": {"this_calculation": ["Our DFT code, PBE0 DFPT Γ-point phonons with their ground state (16 atoms, 12 k-points): 54 min on 32 vCPUs (AMD EPYC).", "Our DFT code, r²SCAN DFPT Γ-point phonons with their ground state, 2 runs (16 atoms): 4.9 min (12 k-points) and 11 min (40 k-points) on 16 vCPUs (AMD EPYC).", "Our DFT code, PBE0 single point (16 atoms, 18 k-points): 2.6 min on 16 vCPUs (Intel Xeon).", "Our DFT code, PBE0 DFPT permittivity and Born charges with their ground state, 2 runs (16 atoms): 5.2 min (18 k-points) and 4.4 h (50 k-points) on 32 vCPUs (AMD EPYC).", "Our DFT code, r²SCAN DFPT permittivity and Born charges with their ground state, 3 runs (16 atoms): from 76 s (18 k-points) to 4.7 min (40 k-points, 256-point k-mesh for the field's response in a reduced basis) on 16 vCPUs, summing to 10 min.", "Together these used 180 vCPU-hours."]}}